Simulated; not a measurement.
{"formula": "PtSe2O5", "space_group": "C2/c", "property": "relaxed structure and formation energy", "method": {"name": "r²SCAN+rVV10", "program": "dft", "known_error": "On crystals of molecules or chains in our tests, it missed measured formation enthalpies by 0.07 eV per atom and volumes by 3% on average. Its competing phases and elements may have used any of our builds. Put on one zero, their energies agreed within 0.13 meV per atom in nine of ten, but about one magnetic run in fifty ended in another state."}, "notes": ["DFT took every step of the relaxation. No distortion of lower symmetry was looked for, except any that an order of spins or orbitals brings, so the crystal may be unstable against one.", "The values with spin–orbit coupling rest on a further run, with no atom moved. All the others leave it out.", "The hull is built from a list of measured and predicted phases of these elements, in the same method. Most of those were relaxed by a learned potential and then loosely by DFT, which in a few left the potential's cell as it was.", "In our tests the cohesive energies of 22 transition metals missed by 0.4 eV per atom on average, and a compound carries its elements' errors in proportion.", "A label such as O1 counts that element's sites, in the structure's order.", "The formation energy is relative to fcc Pt, trigonal Se and O₂ molecules.", "Our list of phases has no other structure of this formula, so none was compared.", "In our tests on compounds of Rh, Ir, Pd, Pt or Au with oxygen or a halogen, the gap in r²SCAN+rVV10 was typically 30 to 50% narrower than HSE06's, which may itself be too wide."], "values": {"formation_energy_eV_per_atom": -0.67, "energy_above_hull_meV_per_atom": 68, "cohesive_energy_eV_per_atom": 3.89, "band_gap_eV": 1.2, "gap_is_direct": true, "least_direct_gap_eV": 1.2, "density_g_per_cm3": 6.22, "volume_Å3_per_atom": 14.44, "magnetic_order": "none", "formation_energy_with_spin_orbit_eV_per_atom": -0.665, "band_gap_with_spin_orbit_eV": 1.13, "least_direct_gap_with_spin_orbit_eV": 1.13, "dimensions_of_bonding": 1, "is_polar": false, "nearest_neighbours_Å": {"Se–O": 1.69, "Pt–O": 2.02}, "neighbours": {"Pt": "4 O at 2.02 Å [PtO₄ square, angles 84 to 96°]", "Se": "3 O (1 at 1.69, 1 at 1.70 and 1 at 1.79 Å) [SeO₃ trigonal pyramid]", "O1": "2 Se at 1.79 Å (130° apart)", "O2": "1 Se at 1.69 Å and 1 Pt at 2.02 Å (Se–O–Pt 125°)", "O3": "1 Se at 1.70 Å and 1 Pt at 2.02 Å (Se–O–Pt 125°)"}, "shortest_distances_of_other_pairs_Å": {"Pt–Pt": 3.41}, "lowest_mixture_of_other_formulas": [{"formula": "Pt(SeO3)2", "space_group": "Pa-3", "share_of_atoms": 0.938, "formation_energy_eV_per_atom": -0.757, "structure_is_by_analogy": true}, {"formula": "PtSe2", "space_group": "P-3m1", "share_of_atoms": 0.062, "formation_energy_eV_per_atom": -0.443, "structure_is_from": "the Materials Project"}], "energy_above_that_mixture_meV_per_atom": 68}, "structure": {"cell": {"a": 12.018, "b": 5.822, "c": 6.81, "beta": 104.12}, "sites": [["Pt", "4a", 0, 0, 0], ["Se", "8f", 0.1394, 0.3964, 0.308], ["O", "4e", 0, 0.5265, 0.25], ["O", "8f", 0.1289, 0.2248, 0.1043], ["O", "8f", 0.1285, 0.2261, 0.5057]], "relaxed_in": "r²SCAN+rVV10", "before_relaxation": {"source": "a guess, made by putting other elements into another crystal's structure, and relaxing or resizing it with learned potentials", "space_group": "C2/c", "cell": {"a": 12.429, "b": 5.813, "c": 6.897, "beta": 105.64}, "sites": [["Pt", "4a", 0, 0, 0], ["Se", "8f", 0.1352, 0.3949, 0.3144], ["O", "4e", 0, 0.5309, 0.25], ["O", "8f", 0.1263, 0.2236, 0.1131], ["O", "8f", 0.1264, 0.2244, 0.5095]]}}, "notes_on_the_results": {"notes": ["Through its 4 O, Pt shares corners with 4 Se. Through its 3 O, Se shares corners with 2 Pt and 1 Se (Se–O–Se 130°).", "The strongest bonds, judged by their lengths, form chains, and the shortest contact between those is Se–O at 2.86 Å.", "The relaxed crystal is itself among the listed phases, one built by analogy with a form of PdSe₂O₅.", "No moments survive from a start with parallel spins.", "The band gap is direct, at a point near k = (0, 0.49, 0). The valence bands are as high at the zone-boundary point k = (0.5, 0.5, 0), to within 0.01 eV. Here k is in the reciprocal axes of the conventional cell."]}, "run_times": {"relaxation_and_ground_state": ["The learned potential PET-MAD, first guess at the structure, which DFT may not use (16 atoms): 17 s on 4 vCPUs (AMD EPYC).", "r²SCAN+rVV10 single point, 2 runs (16 atoms): 9 s (30 k-points) and 18 s (36 k-points, spin-polarised) on 4 vCPUs (AMD EPYC).", "r²SCAN+rVV10 single point, 2 runs (16 atoms): 3 s (48 k-points, spin-polarised) and 10 s (192 k-points) on 16 vCPUs (AMD EPYC).", "r²SCAN+rVV10 relaxation, 7 runs (16 atoms): from 8 s (96 k-points, 2 steps) to 18 s (160 k-points, 11 steps) on 16 vCPUs (AMD EPYC), summing to 73 s.", "r²SCAN+rVV10 single point with band energies, 3 runs (16 atoms, 48 k-points): from 7 s (bands at 64 k-points) to 10 s (bands at 107 k-points) on 16 vCPUs (AMD EPYC), summing to 26 s.", "r²SCAN+rVV10+SOC single point with band energies (16 atoms, 30 k-points, bands at 13 k-points): 13 s on 16 vCPUs (AMD EPYC).", "Together these used 36 vCPU-minutes."]}}